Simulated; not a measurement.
{"formula": "PrPtSb", "space_group": "P6_3mc", "property": "phonon-limited electrical resistivity", "method": {"name": "Harmonic phonons and their coupling to the electrons by linear response in r²SCAN, without spin–orbit coupling, and then the Boltzmann equation, whose result our own script scales to the converged plasma energy", "program": "our DFT code", "known_error": "In our tests it gave 0.35 to 1.6 times the measured resistivities of 37 compounds, and typically 0.85 times, but no crystal in those tests has 4f moments."}, "notes": ["The mesh of phonons stands for a supercell 14 Å wide. The electrons' smearing of 0.4 eV, with which the phonons were calculated, can hide a weak charge-density wave. For the sums over the Fermi surface, the phonons and their coupling were interpolated onto a much denser mesh.", "The resistivity that is given without an axis is the inverse of the conductivity's mean over directions, the mean free path is a mean too, and the plasma energy a root mean square.", "The wire is a square one along the best of three directions at right angles, whose walls scatter every electron diffusely. Wires in other directions may differ: in our two tests on cubic metals, they gave up to 7% more in NiAl, and about twice as much in ReO₃.", "The 4f moments of Pr, which would scatter the carriers too, are left out. Spin–orbit coupling is left out, which may matter with Pt.", "In our tests on 20 superconductors, λ in r²SCAN was typically 1.5 times the value inferred from experiment.", "The remaining notes are on the crystal's structure and ground state.", "A real form can lie above another if it is made at high pressure or temperature. DFT can also misrank two forms, as r²SCAN puts rutile above anatase, and hcp Co above bcc.", "Pr is calculated as trivalent, with its 4f electrons held in the core, so their moment and levels are left out. Its PAW file is pslibrary's, regenerated with an added f projector that was set by agreement with VASP.", "The ground state's values with spin–orbit coupling are our DFT code's without it, plus the changes that VASP finds in r²SCAN, since our DFT code can't add it with our PAW files that hold 4f electrons in the core."], "caution": "Some of these results are doubtful; see the notes after them.", "structure": {"cell": {"a": 4.549, "c": 8.32}, "sites": [["Pr", "2a", 0, 0, 0], ["Pt", "2b", "1/3", "2/3", 0.2167], ["Sb", "2b", "1/3", "2/3", 0.7588]], "relaxed_in": "r²SCAN", "starting_structure": "a calculated one from the Materials Project"}, "values": {"resistivity_300K_microohm_cm": 58, "resistivity_by_axis_300K_microohm_cm": {"a": 46, "c": 120}, "resistivity_rise_300K_percent_per_K": 0.34, "resistivity_77K_microohm_cm": 12, "resistivity_of_8nm_wire_along_best_of_three_axes_300K_microohm_cm": 87, "current_weighted_mean_free_path_300K_nm": 9.6, "drude_lifetime_300K_fs": 15, "electronic_thermal_conductivity_by_wiedemann_franz_300K_W_per_m_K": 13, "plasma_energy_eV": 2.4, "plasma_energy_by_axis_eV": {"a": 2.6, "c": 1.7}, "root_mean_square_fermi_speed_1e6_m_per_s": 0.45, "states_of_both_spins_at_fermi_level_per_eV_per_atom": 0.26, "electron_phonon_coupling_lambda": 0.29, "transport_electron_phonon_coupling": 0.27, "phonon_energy_below_which_half_of_the_transport_coupling_lies_meV": 10, "phonon_energy_below_which_half_of_the_resistivity_at_77K_lies_meV": 8.3}, "ground_state": {"method": "r²SCAN", "program": "our DFT code", "energy_above_hull_meV_per_atom": 11, "magnetic_order_without_4f_moments": "none"}, "notes_on_the_results": {"notes": ["In μΩ cm, the resistivity is 1207 times the transport coupling, λ_tr, over the square of the plasma energy in eV, times 0.98 for how fully 300 K excites the phonons, and times 0.98 for the rest: the current favours the states that scatter least, and the bands change within kT of the Fermi level. The rise with temperature and the value at 77 K are by Ziman's formula, which at 77 K lay 10 to 80% above the full Boltzmann equation in our tests.", "The mean free path isn't scaled to the converged plasma energy, and its convergence with the mesh for the Fermi surface wasn't checked. With an eighth of the points on the mesh for the Fermi surface, the resistivity comes out within 1%, and the wire's differs by 1%. The full mesh's density of states is within 3% of the converged one. The phonons' own mesh wasn't refined. At q = (0.5, 0, 0) and q = (0.5, 0, 0.5) in the reciprocal axes of the cell that is given, where a distortion would double the primitive cell, the phonons are merely interpolated, so an instability there could be missed.", "The remaining notes are on the crystal's structure and ground state.", "The crystal lies 11 meV per atom above another structure of this formula, one built by analogy with a form of GdPtSb, in space group F-43m."]}, "run_times": {"this_property": ["Our DFT code, r²SCAN single point, 2 runs (6 atoms): 7 s (75 k-points) and 17 s (726 k-points) on 4 vCPUs (AMD EPYC).", "Our DFT code, r²SCAN relaxation (6 atoms, 320 k-points, 5 steps): 22 s on 4 vCPUs (Intel Xeon).", "Our DFT code, r²SCAN DFPT electron–phonon coupling with its ground state, Boltzmann resistivity and Eliashberg equations (6 atoms, 144 k-points, 18-point q-mesh, 3,888-point fine k- and q-mesh): 6.8 min on 16 vCPUs (AMD EPYC).", "Together these used 1.9 vCPU-hours."]}}